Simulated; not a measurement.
{"formula": "AuBr", "space_group": "P4_2/ncm", "property": "lattice thermal conductivity", "of": {"temperature_K": 300}, "method": {"name": "the phonons' Boltzmann equation with three-phonon, four-phonon and isotope scattering, and wave-like tunnelling between branches, on forces from r²SCAN+rVV10", "program": "The DFT code, phono3py 4.13 and FourPhonon 1.3, with our own scripts for the force constants", "known_error": "In our test of r²SCAN+rVV10 near 300 K on 14 crystals of layers or chains, and none of molecules, it was typically a factor of 1.4 from the measured value, and mostly too high."}, "notes": ["The conductivity is a mean over directions, for the perfect lattice as it is at 0 K, whether or not that survives to this temperature.", "The force constants were fitted to the forces in 90 randomly displaced supercells, with Born charges found by perturbation theory with r²SCAN.", "Across weak bonds the value is the least sure: in three layered crystals, other random supercells moved it by 11 to 24%, and the ratio of the best direction to the worst by up to 37%.", "The strongest bonds set the cubic forces' share, which says little of a loosely held atom.", "The carriers' medians are weighted by the heat that each mode carries, and that of the free path needn't be the product of the other two. These medians follow whichever modes still carry the heat, so more scattering can raise them.", "The carriers' speed along a direction is only its part that way, and the figures that name no direction are of the mean.", "Branches are counted from the lowest at each wavevector.", "The phonons' mesh has 1,445 wavevectors, and a listed mode's share of the heat is that of all its equivalent wavevectors together. The modes nearest Γ also stand for the longer waves that the mesh misses, so their shares, and those of the lowest frequencies, depend on the mesh. The four-phonon rates are sampled at random, so the lifetime and share of a mode that is scattered mostly that way can be far off.", "Tunnelling between branches is in the conductivity, and is left out of the shares of the heat and of the medians.", "Wavevectors q are in the reciprocal axes of the conventional cell.", "The values leave out spin–orbit coupling.", "The remaining notes are on the crystal's structure and ground state.", "In our tests on compounds of Rh, Ir, Pd, Pt or Au with oxygen or a halogen, the gap in r²SCAN+rVV10 was typically 30 to 50% narrower than HSE06's, which may itself be too wide."], "caution": "Some of these results are doubtful; see the notes after them.", "structure": {"origin_choice": 2, "cell": {"a": 4.156, "c": 12.6}, "sites": [["Au", "4c", 0, 0, 0.5], ["Br", "4e", 0.25, 0.25, 0.1584]], "relaxed_in": "r²SCAN+rVV10", "starting_structure": "a measured one from the Crystallography Open Database"}, "values": {"conductivity_W_per_m_K": 0.82, "conductivity_by_axis_W_per_m_K": {"a": 1.1, "b": 1.1, "c": 0.3}, "isotopically_pure_conductivity_W_per_m_K": 0.82, "conductivity_in_100_nm_grains_W_per_m_K": 0.75, "conductivity_by_axis_within_one_100_nm_grain_W_per_m_K": {"a": 1.0, "b": 1.0, "c": 0.23}, "frequency_below_which_heat_is_carried_in_100_nm_grains_cm-1": {"50%": 41, "90%": 169}, "percent_of_heat_by_the_lowest_three_branches_in_100_nm_grains": 33, "lattice_thermal_diffusivity_mm2_per_s": 0.55, "isochoric_heat_capacity_MJ_per_m3_K": 1.48, "heat_carriers": {"median_free_path_nm": 3.6, "median_speed_km_per_s": 1.0, "median_lifetime_ps": 3.3, "percent_of_heat_capacity_that_carries_half_the_heat": 8.9}, "heat_carriers_along_the_best_direction": {"median_speed_km_per_s": 0.83, "median_lifetime_ps": 2.6, "percent_of_heat_capacity_that_carries_half_the_heat": 7.2}, "heat_carriers_along_the_worst_direction": {"median_speed_km_per_s": 0.9, "median_lifetime_ps": 24, "percent_of_heat_capacity_that_carries_half_the_heat": 0.13}, "frequency_below_which_heat_is_carried_cm-1": {"50%": 36, "90%": 165}, "percent_of_heat_by_frequency_cm-1": {"0 to 20": 24, "20 to 40": 28, "40 to 60": 15, "60 to 80": 12, "80 to 100": 3, "100 to 120": 0, "120 to 140": 2, "140 to 160": 5, "160 to 180": 5, "180 to 200": 2, "over 200": 5}, "percent_of_heat_by_branch": {"1": 15, "2": 11, "3": 12, "4": 7, "5": 7, "6": 9, "7 to 24": 40}, "modes_that_carry_the_most_heat": [{"branch": 3, "at": "q = (1/17, 0, 1/5)", "equivalent_wavevectors": 8, "frequency_cm-1": 13, "speed_km_per_s": 1.8, "lifetime_ps": 25, "percent_of_heat": 1.9}, {"branch": 3, "at": "q = (0, 0, 1/5)", "equivalent_wavevectors": 2, "frequency_cm-1": 9, "speed_km_per_s": 1.6, "lifetime_ps": 74, "percent_of_heat": 1.3}, {"branch": 3, "at": "q = (1/17, 0, 0)", "equivalent_wavevectors": 4, "frequency_cm-1": 9, "speed_km_per_s": 1.9, "lifetime_ps": 26, "percent_of_heat": 1.2}, {"branch": 1, "at": "q = (1/17, 0, 0)", "equivalent_wavevectors": 4, "frequency_cm-1": 5, "speed_km_per_s": 1.1, "lifetime_ps": 85, "percent_of_heat": 1.2}, {"branch": 1, "at": "q = (1/17, 1/17, 1/5)", "equivalent_wavevectors": 8, "frequency_cm-1": 7, "speed_km_per_s": 1.0, "lifetime_ps": 58, "percent_of_heat": 1.2}, {"branch": 2, "at": "q = (1/17, 1/17, 0)", "equivalent_wavevectors": 4, "frequency_cm-1": 7, "speed_km_per_s": 1.0, "lifetime_ps": 60, "percent_of_heat": 0.7}, {"branch": 1, "at": "q = (1/17, 1/17, 0)", "equivalent_wavevectors": 4, "frequency_cm-1": 4, "speed_km_per_s": 0.68, "lifetime_ps": 140, "percent_of_heat": 0.7}, {"branch": 1, "at": "q = (0, 0, 1/5)", "equivalent_wavevectors": 2, "frequency_cm-1": 6, "speed_km_per_s": 1.1, "lifetime_ps": 79, "percent_of_heat": 0.7}], "heat_capacity_weighted_anharmonic_linewidth_percent_of_frequency": 5.2, "that_linewidth_without_four_phonon_scattering_percent": 3.2, "cubic_forces_at_classical_thermal_displacements_percent_of_harmonic": 27, "four_phonon_percent_of_heat_carrying_phonons_scattering": 27, "tunnelling_percent_of_conductivity": 11}, "ground_state": {"method": "r²SCAN+rVV10", "program": "dft", "energy_above_hull_meV_per_atom": 8, "magnetic_order": "none"}, "notes_on_the_results": {"notes": ["The conductivity would be 63% higher without four-phonon scattering, and 8% lower in the relaxation-time approximation. The rise without four-phonon scattering is more than those collisions' share suggests, partly since it rests on modes with little other scattering, which are sampled coarsely.", "Our own correction for the longest sound waves, which phono3py's mesh samples poorly, gives 4% of the conductivity.", "The grains' walls are taken to scatter every phonon. The conductivity in grains includes 0.09 W/(m K) of tunnelling, which was calculated again with the walls' scattering added to the modes' widths. The values by axis within one grain include tunnelling.", "Tunnelling isn't calculated again for the mean values without four-phonon scattering and with one isotope of each element, but is held at 0.09 W/(m K).", "By the fitted force constants, the lowest optical mode at Γ is 21 cm⁻¹, moving the atoms mostly perpendicular to c, with 83% of its kinetic energy on Au and 17% on Br; and the lowest mode of the waves that double the cell, at Z, is 13 cm⁻¹, moving the atoms mostly perpendicular to c, with 70% of its kinetic energy on Au and 30% on Br. Under 40 cm⁻¹ the fit can be off by tens of cm⁻¹, and can hide a weak instability. A mode can be low because its atoms are heavy, so these shares needn't show which atom is held most loosely.", "At 300 K its phonons are strongly damped. Heat then also shifts their frequencies, which is left out, and can change the value by a third or more.", "A separate calculation of its harmonic spectrum, by frozen waves, found no imaginary mode at its own wavevectors.", "The remaining notes are on the crystal's structure and ground state.", "An estimate puts this formula's other structure higher. It rests on a stored DFT result in the DFT code's r²SCAN+D4, shifted by a fit to the scale of the DFT code's r²SCAN+rVV10. Only the shift depends on a structure that a learned potential relaxed."]}, "run_times": {"this_property": ["Drawing of randomly displaced supercells: 2 s on 4 vCPUs (Intel Xeon).", "r²SCAN+rVV10 single point, 94 runs: from 6 s (32 atoms, 2×2×2 k-mesh) to 25 s (32 atoms, 8 k-points) on 16 vCPUs, summing to 18 min.", "r²SCAN DFPT permittivity and Born charges with their ground state (8 atoms, 100 k-points, further k-points of its own for the field's response): 18 s on 16 vCPUs (AMD EPYC).", "phono3py and FourPhonon, phonon Boltzmann transport with three-phonon scattering and randomly sampled four-phonon processes, after a fit of force constants to given forces (8 atoms, 1,445 three-phonon q-points): 2.6 min on 16 vCPUs (AMD EPYC).", "Together these used 5.6 vCPU-hours."]}}